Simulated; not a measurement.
{"series": "The coherent twin boundary on (1 1 1) in zinc-blende BAs, by free carriers", "what_changes": "the free carriers", "about": "These values are gathered from the members' own records, and the series may have further members that aren't given here. A pair of members is compared in the methods that have both. The methods disagree on it if two put it in opposite orders, each by more than any stated margin, and it's otherwise too close to tell if one is within that margin. Signs are counted likewise. A percentage is null where the mean size is within the margin. Agreement between methods doesn't show that they're right.", "quantities": [{"quantity": "the fault's energy, in mJ/m²", "methods_and_checks": [{"for": ["10×10²⁰ free electrons per cm³", "2×10²⁰ free electrons per cm³", "2×10²⁰ free holes per cm³", "10×10²⁰ free holes per cm³"], "about": "r²SCAN relaxed a member in the DFT code, with plane waves and PAW, and any other functional is a single point on that structure, scaled to its own volume but for HSE06 and TASK. The carriers have a uniform background of opposite charge in place of dopants, in the neutral crystal's lattice. The smearing weakens their binding, and a deep level can draw only on the carriers of this short cell. Against measured intrinsic, I2 and single Shockley faults in 20 semiconductors, the median error was 10% (6 mJ/m²) in r²SCAN, 11% in HSE06, 18% in PBEsol and 29% in LDA. r²SCAN missed by a factor of 1.7 to 4.6 in ZnO, where it was low, and in GaN, InN, BeO, ZnS and ZnSe, where it was high. Other stackings' energies weren't checked. The effect of strain or of carriers hasn't been checked against measurements."}, {"for": ["none"], "about": "r²SCAN relaxed a member in the DFT code, with plane waves and PAW, and any other functional is a single point on that structure, scaled to its own volume but for HSE06 and TASK. Against measured intrinsic, I2 and single Shockley faults in 20 semiconductors, the median error was 10% (6 mJ/m²) in r²SCAN, 11% in HSE06, 18% in PBEsol and 29% in LDA. r²SCAN missed by a factor of 1.7 to 4.6 in ZnO, where it was low, and in GaN, InN, BeO, ZnS and ZnSe, where it was high. Other stackings' energies weren't checked."}], "members": [{"member": "10×10²⁰ free electrons per cm³", "note": "In HSE06 the DFT code warned of excitonic_instability. That is a numerical caution on a cell with little or no gap, and not a finding.", "r2SCAN": 33.0, "HSE06": 29.8, "PBEsol": 16.9, "LDA": 17.6}, {"member": "2×10²⁰ free electrons per cm³", "note": "In HSE06 the DFT code warned of excitonic_instability. That is a numerical caution on a cell with little or no gap, and not a finding.", "r2SCAN": 20.2, "HSE06": 18.7, "PBEsol": 4.0, "LDA": 3.6}, {"member": "none", "r2SCAN": 15.9, "HSE06": 14.4, "PBEsol": -0.3, "LDA": -1.0}, {"member": "2×10²⁰ free holes per cm³", "note": "In HSE06 the DFT code warned of excitonic_instability. That is a numerical caution on a cell with little or no gap, and not a finding.", "r2SCAN": 15.2, "HSE06": 14.0, "PBEsol": -0.9, "LDA": -1.7}, {"member": "10×10²⁰ free holes per cm³", "note": "In HSE06 the DFT code warned of excitonic_instability. That is a numerical caution on a cell with little or no gap, and not a finding.", "r2SCAN": 14.8, "HSE06": 12.8, "PBEsol": -1.2, "LDA": -1.8}], "agreement": {"margin": 2.0, "all methods": {"on_each_member's_sign": {"agree": 2, "disagree": 0, "too_close_to_tell": 3}, "on_each_pair's_order": {"agree": 7, "disagree": 0, "too_close_to_tell": 3}}, "HSE06 against r2SCAN": {"on_each_member's_sign": {"agree": 5, "disagree": 0}, "on_each_pair's_order": {"agree": 7, "disagree": 0, "too_close_to_tell": 3}, "mean_difference": -1.88, "mean_absolute_difference_as_percent_of_the_mean_size": 9.5, "mean_absolute_difference_in_changes_between_members_as_percent_of_their_mean_size": 10.9}, "PBEsol against r2SCAN": {"on_each_member's_sign": {"agree": 2, "disagree": 0, "too_close_to_tell": 3}, "on_each_pair's_order": {"agree": 7, "disagree": 0, "too_close_to_tell": 3}, "mean_difference": -16.1, "mean_absolute_difference_as_percent_of_the_mean_size": 81.3, "mean_absolute_difference_in_changes_between_members_as_percent_of_their_mean_size": 1.2}, "LDA against r2SCAN": {"on_each_member's_sign": {"agree": 2, "disagree": 0, "too_close_to_tell": 3}, "on_each_pair's_order": {"agree": 7, "disagree": 0, "too_close_to_tell": 3}, "mean_difference": -16.5, "mean_absolute_difference_as_percent_of_the_mean_size": 83.1, "mean_absolute_difference_in_changes_between_members_as_percent_of_their_mean_size": 8.0}}}]}